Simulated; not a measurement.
{"material": "amorphous Al₀.₇Si₀.₃O₁.₆₅ on Ge", "family": "amorphous insulators on silicon, germanium and other cubic channels", "design": {"channel": "Ge", "host": "Al", "guest": "Si", "share": 0.3, "nitrogen": 0}, "what": "one periodic stack of amorphous Al₀.₇Si₀.₃O₁.₆₅ and Ge(001), with two interfaces", "formula": "Al40Ge88O110Si17", "method": "A stack is periodic, with two abrupt interfaces on Ge(001), and has no native oxide, interlayer, hydrogen or fixed charge. The insulator has just enough extra anions to take the electrons of the faces' cut bonds. The insulator was melted and quenched between the faces by the learned potential PET-MAD, with every mass set to 25 u, under restraints that keep the channel whole, its back bonds free of anions, the anions apart and the film unpolarised. Then r²SCAN relaxed it for up to about eight steps at one k-point, with the channel's inner planes held, and lined up the two sides by the potentials at their atoms. The insulator's edges are medians over 6 cells of the glass alone, which PET-MAD quenched and r²SCAN relaxed. They are from PBE0 with 1/ε∞ of exact exchange, in one snapshot of PET-MAD's zero-point and 300 K vibrations. The channel's edges are HSE06's at r²SCAN's lattice, with the valence edge raised as spin–orbit coupling raises r²SCAN's. The code is our DFT code, but for the channel's lattice and spin–orbit shift and the glass's ε∞, which are VASP's.", "check_against_measurements": {"summary": "This method failed its check, against internal photoemission from one group on 12 channels and photoemission from seven groups on silicon. Between channels, a change in the insulator's conduction edge over the channel's valence edge was 0.68 eV off (root mean square), where 0.5 was allowed and predicting no change gives 0.70. A change of insulator was 0.69 eV off for electrons, against 0.64, and 0.87 for holes, against 0.92. Without silica, both were about twice as far off as predicting no change. Against internal photoemission, the conduction edges of insulators other than silica lay 0.5 eV too low on silicon, on average, and 0.5 eV too high on germanium. Barriers for holes were 0.7 eV too high on average, and Al₂O₃'s and HfO₂'s on silicon 0.9 to 2.3 eV too high. Nine of the alloy channels weren't compared, SiGe among them. The channel's gap, which the barrier for electrons subtracts, is unchecked, as are the density, the permittivity and the bonds.", "properties": {}}, "caveats": ["The potential feels no long-range field, and it sets where the ions near the interface end up, and so the interface's dipole. Melting eight pairs again in r²SCAN moved their mean barriers by up to 0.7 eV, and the standard errors leave that out.", "A stack has a gap if r²SCAN gives it over 0.3 eV at its one k-point. The others are averaged in, and the mean is unsound if they are the majority.", "By our own rule, a cell is partly crystallised if its cations' strongest Bragg peak is over half a perfect crystal's. Glassy ones have 0.15 to 0.4 of it, and some lie between.", "The hybrid's gaps of these glasses can miss those of real films by about 2 eV either way. Silica's is 9.9 eV against a measured 8.9 (Afanas'ev and Stesmans, 2000)."], "against_photoemission": "This very pair wasn't compared. In the check's Al₂O₃ on Ge, the insulator's conduction edge over the channel's valence edge is 0.58 eV above one group's measured value, and the barrier for holes is 0.48 eV above what follows from that group's gap of the insulator. This design may miss by another amount.", "this_stack": {"electron_barrier_ev": 3.021, "hole_barrier_ev": 4.225, "r2scan_gap_at_one_k_point_ev": 0.692}, "mean_of_all_stacks": {"electron_barrier_ev": 3.551, "hole_barrier_ev": 3.696, "percent_with_a_gap": 90.0}, "partly_crystallised": false, "strongest_bragg_peak_of_the_cations": 0.239, "mean_atom_of_the_channel_faces": {"bonds_to_insulator_anions": 2.125, "bonds_to_insulator_cations": 0.062, "bonds_along_the_face": 0.0, "share_with_under_four_bonds": 0.0}, "largest_force_left_ev_angstrom": 0.116, "quench_ps": 13.8, "structure_from_learned_potential": {"lattice_angstrom": [[11.361, 0.0, 0.0], [0.0, 11.361, 0.0], [0.0, 0.0, 33.183]], "sites_fractional": [["Ge", 0.9852, 0.9834, 0.4241], ["Ge", 0.2503, 0.2874, 0.4347], ["Ge", 0.0354, 0.5342, 0.4346], ["Ge", 0.2545, 0.7249, 0.4266], ["Ge", 0.5265, 0.0261, 0.4312], ["Ge", 0.7491, 0.2242, 0.4315], ["Ge", 0.5224, 0.5175, 0.418], ["Ge", 0.7629, 0.7637, 0.4311], ["Ge", 0.1202, 0.384, 0.3871], ["Ge", 0.3813, 0.1479, 0.3921], ["Ge", 0.1405, 0.874, 0.388], ["Ge", 0.3718, 0.6159, 0.3775], ["Ge", 0.6442, 0.3674, 0.3869], ["Ge", 0.8776, 0.125, 0.3828], ["Ge", 0.6275, 0.8799, 0.3869], ["Ge", 0.887, 0.6322, 0.3895], ["Ge", 0.0024, 0.2546, 0.3434], ["Ge", 0.2591, 0.011, 0.3465], ["Ge", 0.0068, 0.7552, 0.344], ["Ge", 0.2431, 0.4929, 0.3401], ["Ge", 0.5059, 0.2537, 0.3439], ["Ge", 0.7497, 0.0001, 0.3421], ["Ge", 0.5017, 0.7542, 0.3425], ["Ge", 0.76, 0.5059, 0.3451], ["Ge", 0.125, 0.125, 0.2996], ["Ge", 0.375, 0.375, 0.2996], ["Ge", 0.125, 0.625, 0.2996], ["Ge", 0.375, 0.875, 0.2996], ["Ge", 0.625, 0.125, 0.2996], ["Ge", 0.875, 0.375, 0.2996], ["Ge", 0.625, 0.625, 0.2996], ["Ge", 0.875, 0.875, 0.2996], ["Ge", 0.0, 0.0, 0.2568], ["Ge", 0.25, 0.25, 0.2568], ["Ge", 0.0, 0.5, 0.2568], ["Ge", 0.25, 0.75, 0.2568], ["Ge", 0.5, 0.0, 0.2568], ["Ge", 0.75, 0.25, 0.2568], ["Ge", 0.5, 0.5, 0.2568], ["Ge", 0.75, 0.75, 0.2568], ["Ge", 0.125, 0.375, 0.214], ["Ge", 0.375, 0.125, 0.214], ["Ge", 0.125, 0.875, 0.214], ["Ge", 0.375, 0.625, 0.214], ["Ge", 0.625, 0.375, 0.214], ["Ge", 0.875, 0.125, 0.214], ["Ge", 0.625, 0.875, 0.214], ["Ge", 0.875, 0.625, 0.214], ["Ge", 0.0, 0.25, 0.1712], ["Ge", 0.25, 0.0, 0.1712], ["Ge", 0.0, 0.75, 0.1712], ["Ge", 0.25, 0.5, 0.1712], ["Ge", 0.5, 0.25, 0.1712], ["Ge", 0.75, 0.0, 0.1712], ["Ge", 0.5, 0.75, 0.1712], ["Ge", 0.75, 0.5, 0.1712], ["Ge", 0.125, 0.125, 0.1284], ["Ge", 0.375, 0.375, 0.1284], ["Ge", 0.125, 0.625, 0.1284], ["Ge", 0.375, 0.875, 0.1284], ["Ge", 0.625, 0.125, 0.1284], ["Ge", 0.875, 0.375, 0.1284], ["Ge", 0.625, 0.625, 0.1284], ["Ge", 0.875, 0.875, 0.1284], ["Ge", 0.0061, 0.0034, 0.0837], ["Ge", 0.2487, 0.2511, 0.0867], ["Ge", 0.0025, 0.4994, 0.0878], ["Ge", 0.2578, 0.7487, 0.0851], ["Ge", 0.5087, 0.9953, 0.0829], ["Ge", 0.7567, 0.2382, 0.0833], ["Ge", 0.5083, 0.4902, 0.0871], ["Ge", 0.744, 0.7554, 0.0873], ["Ge", 0.1304, 0.3823, 0.0446], ["Ge", 0.3775, 0.1285, 0.0461], ["Ge", 0.1452, 0.8841, 0.0431], ["Ge", 0.4003, 0.6287, 0.0468], ["Ge", 0.6281, 0.3641, 0.0423], ["Ge", 0.8956, 0.1336, 0.0364], ["Ge", 0.6411, 0.8744, 0.0367], ["Ge", 0.8724, 0.6269, 0.0513], ["Ge", 0.9889, 0.3142, 0.9924], ["Ge", 0.2652, 0.02, 0.9983], ["Ge", 0.0015, 0.7541, 0.0147], ["Ge", 0.2809, 0.4955, 0.0075], ["Ge", 0.4761, 0.2645, 0.999], ["Ge", 0.8083, 0.9628, 0.9955], ["Ge", 0.5476, 0.7089, 0.9987], ["Ge", 0.756, 0.5016, 0.0083], ["Si", 0.0139, 0.745, 0.7651], ["O", 0.0643, 0.6188, 0.7524], ["Al", 0.5037, 0.6878, 0.4695], ["Al", 0.825, 0.477, 0.8542], ["O", 0.0728, 0.4058, 0.9519], ["Al", 0.8611, 0.4527, 0.7077], ["O", 0.8039, 0.153, 0.8846], ["Si", 0.2474, 0.9718, 0.8812], ["O", 0.3159, 0.4166, 0.6146], ["O", 0.1667, 0.1265, 0.9787], ["O", 0.1306, 0.2033, 0.7313], ["Al", 0.4184, 0.5598, 0.7815], ["Al", 0.254, 0.5233, 0.5831], ["Si", 0.3635, 0.9401, 0.5047], ["O", 0.6185, 0.275, 0.7591], ["O", 0.3319, 0.2081, 0.6581], ["O", 0.3196, 0.3816, 0.891], ["Si", 0.1294, 0.5156, 0.7273], ["O", 0.4386, 0.4235, 0.7578], ["O", 0.752, 0.4042, 0.6773], ["O", 0.3154, 0.0028, 0.6191], ["O", 0.185, 0.7945, 0.6712], ["Al", 0.6586, 0.0913, 0.6408], ["O", 0.0182, 0.8412, 0.7271], ["Al", 0.0981, 0.1212, 0.932], ["O", 0.1994, 0.2241, 0.5914], ["Al", 0.7656, 0.279, 0.7725], ["O", 0.3652, 0.749, 0.4627], ["O", 0.6131, 0.145, 0.535], ["O", 0.191, 0.1667, 0.4576], ["O", 0.9646, 0.206, 0.9477], ["Al", 0.2561, 0.1242, 0.7359], ["O", 0.9715, 0.0671, 0.6066], ["Si", 0.9435, 0.0975, 0.6527], ["O", 0.8594, 0.9022, 0.4467], ["O", 0.0904, 0.6379, 0.9959], ["O", 0.7034, 0.2796, 0.9445], ["Si", 0.114, 0.9485, 0.7999], ["O", 0.4775, 0.531, 0.4709], ["O", 0.9402, 0.6699, 0.6498], ["O", 0.1312, 0.2269, 0.8941], ["O", 0.3248, 0.4884, 0.8144], ["Si", 0.4978, 0.3064, 0.7363], ["O", 0.4819, 0.9501, 0.4757], ["O", 0.0631, 0.1998, 0.5211], ["Si", 0.3756, 0.0664, 0.6573], ["Al", 0.9101, 0.2374, 0.5148], ["Al", 0.7719, 0.7874, 0.7482], ["O", 0.7712, 0.7244, 0.4821], ["Al", 0.0934, 0.2963, 0.5607], ["O", 0.2094, 0.9775, 0.8349], ["O", 0.1405, 0.6427, 0.4504], ["O", 0.6558, 0.2422, 0.6335], ["Al", 0.2832, 0.0794, 0.5756], ["O", 0.3733, 0.8418, 0.54], ["Al", 0.3869, 0.4643, 0.9295], ["O", 0.5206, 0.6783, 0.5939], ["O", 0.0231, 0.8173, 0.5982], ["O", 0.3767, 0.3823, 0.9824], ["O", 0.6446, 0.1182, 0.4494], ["O", 0.5628, 0.759, 0.8823], ["O", 0.0221, 0.4427, 0.7022], ["O", 0.2695, 0.4089, 0.4671], ["O", 0.629, 0.7569, 0.7549], ["O", 0.9387, 0.5748, 0.8423], ["O", 0.6963, 0.5353, 0.8721], ["O", 0.1184, 0.4569, 0.8689], ["O", 0.0239, 0.6243, 0.9138], ["Si", 0.5178, 0.7531, 0.7834], ["O", 0.5594, 0.7183, 0.5171], ["Si", 0.7092, 0.0539, 0.5488], ["Al", 0.0063, 0.4944, 0.5318], ["Si", 0.0573, 0.5947, 0.8675], ["O", 0.2637, 0.5451, 0.9543], ["O", 0.8043, 0.8112, 0.6947], ["Al", 0.1494, 0.9205, 0.7043], ["Al", 0.8337, 0.0021, 0.8037], ["O", 0.9896, 0.4798, 0.4806], ["O", 0.3314, 0.0984, 0.8884], ["O", 0.1565, 0.0174, 0.552], ["O", 0.5753, 0.4741, 0.6317], ["Al", 0.3768, 0.4532, 0.5022], ["O", 0.7205, 0.93, 0.5209], ["Al", 0.2708, 0.5202, 0.8612], ["Al", 0.7025, 0.7723, 0.5259], ["O", 0.8114, 0.051, 0.6699], ["O", 0.1355, 0.9869, 0.9107], ["O", 0.274, 0.2501, 0.8187], ["Si", 0.9333, 0.7558, 0.562], ["Al", 0.8703, 0.9619, 0.4986], ["Al", 0.033, 0.9628, 0.5752], ["O", 0.7407, 0.9442, 0.8484], ["O", 0.3723, 0.0716, 0.5304], ["O", 0.8409, 0.0996, 0.5303], ["O", 0.2916, 0.0187, 0.6963], ["O", 0.4407, 0.3282, 0.5183], ["O", 0.5274, 0.3334, 0.6904], ["Al", 0.1442, 0.0731, 0.4966], ["O", 0.8623, 0.4068, 0.9828], ["Al", 0.1035, 0.5621, 0.9516], ["Si", 0.6309, 0.3633, 0.6569], ["O", 0.517, 0.052, 0.6614], ["Al", 0.0817, 0.7226, 0.6365], ["O", 0.5709, 0.0023, 0.8947], ["O", 0.5328, 0.6274, 0.8131], ["Al", 0.4482, 0.0604, 0.9231], ["Si", 0.5562, 0.6171, 0.6358], ["Al", 0.5892, 0.8907, 0.8551], ["Al", 0.2927, 0.6646, 0.6655], ["Al", 0.0505, 0.3579, 0.9009], ["O", 0.7946, 0.7412, 0.5668], ["Al", 0.0195, 0.2838, 0.7127], ["O", 0.5974, 0.259, 0.8723], ["O", 0.8962, 0.3716, 0.8911], ["O", 0.494, 0.2043, 0.9441], ["O", 0.9864, 0.0059, 0.809], ["O", 0.8804, 0.7396, 0.7805], ["O", 0.18, 0.9889, 0.757], ["Al", 0.4228, 0.7481, 0.908], ["Si", 0.3204, 0.2778, 0.6155], ["Al", 0.2981, 0.3547, 0.7823], ["O", 0.1847, 0.6526, 0.8581], ["Si", 0.8137, 0.6799, 0.6726], ["O", 0.2069, 0.6361, 0.6179], ["Al", 0.4382, 0.7068, 0.5519], ["O", 0.8798, 0.3227, 0.7407], ["Si", 0.5862, 0.3004, 0.9186], ["O", 0.6578, 0.6033, 0.9828], ["O", 0.1003, 0.8062, 0.7979], ["O", 0.0025, 0.0297, 0.4759], ["Al", 0.2729, 0.2432, 0.8695], ["O", 0.1823, 0.4188, 0.7566], ["O", 0.5998, 0.6585, 0.4284], ["O", 0.9118, 0.8482, 0.9841], ["O", 0.8308, 0.2746, 0.4722], ["O", 0.3503, 0.5704, 0.5425], ["O", 0.4551, 0.7346, 0.9583], ["O", 0.1426, 0.4455, 0.5561], ["O", 0.7022, 0.0235, 0.5956], ["O", 0.7705, 0.1463, 0.803], ["O", 0.5348, 0.4276, 0.9274], ["O", 0.7658, 0.996, 0.9464], ["O", 0.9425, 0.3561, 0.5504], ["Al", 0.7322, 0.02, 0.8972], ["O", 0.4121, 0.2025, 0.588], ["O", 0.0198, 0.0025, 0.682], ["O", 0.3793, 0.2225, 0.7458], ["Al", 0.8371, 0.2598, 0.9226], ["O", 0.6885, 0.6645, 0.6501], ["O", 0.823, 0.6002, 0.7136], ["Al", 0.8881, 0.9395, 0.7065], ["O", 0.4094, 0.5932, 0.89], ["O", 0.2257, 0.5683, 0.698], ["Al", 0.7283, 0.2318, 0.8457], ["O", 0.9534, 0.8812, 0.5356], ["O", 0.5125, 0.8691, 0.8112], ["O", 0.8074, 0.9473, 0.754], ["O", 0.9718, 0.2283, 0.6663], ["O", 0.402, 0.7011, 0.7613], ["Al", 0.4731, 0.1974, 0.5389], ["O", 0.2393, 0.9526, 0.4822], ["O", 0.996, 0.6362, 0.5502], ["O", 0.4442, 0.6503, 0.6649], ["O", 0.3823, 0.9927, 0.9643], ["O", 0.3402, 0.8692, 0.8926], ["Al", 0.5691, 0.6086, 0.865], ["O", 0.7787, 0.3602, 0.82]]}, "structure_after_r2scan": {"lattice_angstrom": [[11.361, 0.0, 0.0], [0.0, 11.361, 0.0], [0.0, 0.0, 33.183]], "sites_fractional": [["Ge", 0.9764, 0.9776, 0.423], ["Ge", 0.2362, 0.269, 0.4322], ["Ge", 0.0296, 0.5277, 0.4313], ["Ge", 0.2482, 0.7206, 0.4241], ["Ge", 0.5178, 0.0207, 0.4294], ["Ge", 0.7414, 0.2171, 0.4288], ["Ge", 0.5118, 0.5103, 0.4157], ["Ge", 0.7539, 0.7576, 0.4289], ["Ge", 0.1165, 0.3781, 0.3856], ["Ge", 0.3765, 0.1435, 0.3914], ["Ge", 0.1354, 0.8728, 0.3881], ["Ge", 0.3663, 0.6135, 0.3757], ["Ge", 0.6393, 0.3646, 0.3863], ["Ge", 0.8738, 0.1207, 0.3818], ["Ge", 0.6197, 0.8752, 0.3866], ["Ge", 0.8819, 0.63, 0.3888], ["Ge", 0.9984, 0.2511, 0.3418], ["Ge", 0.2555, 0.0085, 0.3458], ["Ge", 0.0042, 0.7528, 0.3434], ["Ge", 0.2387, 0.4887, 0.3387], ["Ge", 0.5021, 0.2509, 0.3432], ["Ge", 0.7452, 0.9954, 0.3415], ["Ge", 0.4991, 0.7507, 0.3414], ["Ge", 0.7572, 0.5035, 0.3443], ["Ge", 0.125, 0.125, 0.2996], ["Ge", 0.375, 0.375, 0.2996], ["Ge", 0.125, 0.625, 0.2996], ["Ge", 0.375, 0.875, 0.2996], ["Ge", 0.625, 0.125, 0.2996], ["Ge", 0.875, 0.375, 0.2996], ["Ge", 0.625, 0.625, 0.2996], ["Ge", 0.875, 0.875, 0.2996], ["Ge", 0.0, 0.0, 0.2568], ["Ge", 0.25, 0.25, 0.2568], ["Ge", 0.0, 0.5, 0.2568], ["Ge", 0.25, 0.75, 0.2568], ["Ge", 0.5, 0.0, 0.2568], ["Ge", 0.75, 0.25, 0.2568], ["Ge", 0.5, 0.5, 0.2568], ["Ge", 0.75, 0.75, 0.2568], ["Ge", 0.125, 0.375, 0.214], ["Ge", 0.375, 0.125, 0.214], ["Ge", 0.125, 0.875, 0.214], ["Ge", 0.375, 0.625, 0.214], ["Ge", 0.625, 0.375, 0.214], ["Ge", 0.875, 0.125, 0.214], ["Ge", 0.625, 0.875, 0.214], ["Ge", 0.875, 0.625, 0.214], ["Ge", 0.0, 0.25, 0.1712], ["Ge", 0.25, 0.0, 0.1712], ["Ge", 0.0, 0.75, 0.1712], ["Ge", 0.25, 0.5, 0.1712], ["Ge", 0.5, 0.25, 0.1712], ["Ge", 0.75, 0.0, 0.1712], ["Ge", 0.5, 0.75, 0.1712], ["Ge", 0.75, 0.5, 0.1712], ["Ge", 0.125, 0.125, 0.1284], ["Ge", 0.375, 0.375, 0.1284], ["Ge", 0.125, 0.625, 0.1284], ["Ge", 0.375, 0.875, 0.1284], ["Ge", 0.625, 0.125, 0.1284], ["Ge", 0.875, 0.375, 0.1284], ["Ge", 0.625, 0.625, 0.1284], ["Ge", 0.875, 0.875, 0.1284], ["Ge", 0.0048, 0.0048, 0.0827], ["Ge", 0.2466, 0.2526, 0.086], ["Ge", 0.0012, 0.4996, 0.0876], ["Ge", 0.2562, 0.7485, 0.085], ["Ge", 0.5076, 0.9949, 0.0832], ["Ge", 0.7535, 0.2384, 0.0827], ["Ge", 0.5034, 0.4913, 0.0865], ["Ge", 0.7421, 0.7559, 0.0872], ["Ge", 0.122, 0.379, 0.0423], ["Ge", 0.3721, 0.1229, 0.0458], ["Ge", 0.1387, 0.878, 0.0418], ["Ge", 0.3913, 0.6241, 0.0444], ["Ge", 0.6217, 0.363, 0.0416], ["Ge", 0.8862, 0.1293, 0.0342], ["Ge", 0.6334, 0.8695, 0.0355], ["Ge", 0.8693, 0.6265, 0.0511], ["Ge", 0.9742, 0.3106, 0.9917], ["Ge", 0.2583, 0.0137, 0.9983], ["Ge", 0.9947, 0.7503, 0.0118], ["Ge", 0.2727, 0.4889, 0.0053], ["Ge", 0.468, 0.2588, 0.9992], ["Ge", 0.799, 0.9565, 0.9939], ["Ge", 0.5395, 0.7024, 0.9972], ["Ge", 0.7487, 0.5028, 0.0086], ["Si", 0.9866, 0.7265, 0.7641], ["O", 0.0409, 0.6033, 0.7501], ["Al", 0.4913, 0.6745, 0.4683], ["Al", 0.8128, 0.4546, 0.851], ["O", 0.0585, 0.3942, 0.9499], ["Al", 0.8366, 0.4295, 0.7055], ["O", 0.7863, 0.1314, 0.8806], ["Si", 0.2314, 0.952, 0.8808], ["O", 0.2971, 0.4023, 0.6127], ["O", 0.1588, 0.1174, 0.9779], ["O", 0.1074, 0.1866, 0.732], ["Al", 0.3995, 0.5405, 0.7787], ["Al", 0.2387, 0.5112, 0.5812], ["Si", 0.3516, 0.9327, 0.5026], ["O", 0.5917, 0.2653, 0.7569], ["O", 0.3055, 0.1919, 0.657], ["O", 0.3121, 0.3583, 0.8893], ["Si", 0.1052, 0.4967, 0.7266], ["O", 0.4149, 0.4156, 0.7488], ["O", 0.7295, 0.382, 0.6741], ["O", 0.29, 0.9878, 0.6179], ["O", 0.1634, 0.7754, 0.671], ["Al", 0.6349, 0.0723, 0.6383], ["O", 0.9938, 0.8235, 0.7264], ["Al", 0.0868, 0.1056, 0.9322], ["O", 0.182, 0.2109, 0.5889], ["Al", 0.7381, 0.2596, 0.7705], ["O", 0.3586, 0.7463, 0.4604], ["O", 0.5954, 0.1314, 0.5327], ["O", 0.1616, 0.1478, 0.4504], ["O", 0.9542, 0.1925, 0.9443], ["Al", 0.2316, 0.1052, 0.7362], ["O", 0.9517, 0.047, 0.6052], ["Si", 0.9214, 0.0768, 0.6511], ["O", 0.8472, 0.8949, 0.4436], ["O", 0.0771, 0.6351, 0.9899], ["O", 0.6973, 0.2656, 0.9421], ["Si", 0.0886, 0.9303, 0.7999], ["O", 0.4583, 0.519, 0.4682], ["O", 0.9178, 0.6526, 0.6476], ["O", 0.1218, 0.2074, 0.8933], ["O", 0.324, 0.4555, 0.8132], ["Si", 0.4732, 0.2936, 0.7322], ["O", 0.4704, 0.9498, 0.4744], ["O", 0.0528, 0.1893, 0.518], ["Si", 0.3507, 0.0505, 0.6563], ["Al", 0.8978, 0.2234, 0.5128], ["Al", 0.7439, 0.7719, 0.7464], ["O", 0.7594, 0.7186, 0.48], ["Al", 0.0803, 0.286, 0.5576], ["O", 0.1833, 0.9585, 0.8353], ["O", 0.1375, 0.6332, 0.447], ["O", 0.6356, 0.2225, 0.6287], ["Al", 0.263, 0.0655, 0.5742], ["O", 0.3629, 0.8343, 0.538], ["Al", 0.3761, 0.4453, 0.9277], ["O", 0.496, 0.6621, 0.5934], ["O", 0.0059, 0.8001, 0.5967], ["O", 0.3665, 0.372, 0.9812], ["O", 0.6373, 0.1113, 0.4463], ["O", 0.5465, 0.7398, 0.879], ["O", 0.9981, 0.4197, 0.7028], ["O", 0.2568, 0.3833, 0.4673], ["O", 0.5998, 0.7432, 0.7511], ["O", 0.9304, 0.5459, 0.8372], ["O", 0.6838, 0.5181, 0.8668], ["O", 0.1096, 0.4322, 0.8681], ["O", 0.0194, 0.6097, 0.9076], ["Si", 0.4924, 0.7368, 0.7814], ["O", 0.5453, 0.7047, 0.5161], ["Si", 0.6926, 0.0412, 0.5467], ["Al", 0.993, 0.4818, 0.5284], ["Si", 0.0493, 0.5688, 0.8621], ["O", 0.2527, 0.5307, 0.9514], ["O", 0.7814, 0.7904, 0.6932], ["Al", 0.1256, 0.9006, 0.7039], ["Al", 0.8089, 0.9846, 0.8018], ["O", 0.9814, 0.4721, 0.477], ["O", 0.3197, 0.0777, 0.8862], ["O", 0.1381, 0.0027, 0.5497], ["O", 0.553, 0.4544, 0.6291], ["Al", 0.3617, 0.4403, 0.501], ["O", 0.705, 0.9182, 0.5184], ["Al", 0.2621, 0.4936, 0.8585], ["Al", 0.6878, 0.7605, 0.524], ["O", 0.7887, 0.0304, 0.6675], ["O", 0.1242, 0.9695, 0.9121], ["O", 0.2529, 0.2273, 0.8167], ["Si", 0.9152, 0.7405, 0.5606], ["Al", 0.8553, 0.9477, 0.4967], ["Al", 0.0167, 0.9456, 0.5737], ["O", 0.72, 0.924, 0.8462], ["O", 0.3529, 0.0644, 0.5289], ["O", 0.825, 0.0874, 0.5286], ["O", 0.2676, 0.0028, 0.6957], ["O", 0.4278, 0.321, 0.521], ["O", 0.5056, 0.3047, 0.6858], ["Al", 0.13, 0.0615, 0.4943], ["O", 0.854, 0.4107, 0.9824], ["Al", 0.0918, 0.5504, 0.9478], ["Si", 0.6093, 0.3418, 0.6532], ["O", 0.4927, 0.0355, 0.6592], ["Al", 0.0609, 0.7044, 0.6356], ["O", 0.5543, 0.9841, 0.8935], ["O", 0.5145, 0.6102, 0.8099], ["Al", 0.4359, 0.0486, 0.9224], ["Si", 0.5333, 0.5972, 0.6346], ["Al", 0.5679, 0.8737, 0.853], ["Al", 0.2703, 0.6443, 0.6649], ["Al", 0.037, 0.3359, 0.9003], ["O", 0.7763, 0.7276, 0.5654], ["Al", 0.9938, 0.261, 0.7122], ["O", 0.5806, 0.2424, 0.872], ["O", 0.8838, 0.3497, 0.8878], ["O", 0.4849, 0.1911, 0.9442], ["O", 0.9616, 0.9916, 0.8073], ["O", 0.8517, 0.718, 0.7778], ["O", 0.1567, 0.9689, 0.7569], ["Al", 0.4084, 0.7281, 0.906], ["Si", 0.301, 0.2634, 0.6146], ["Al", 0.2784, 0.3321, 0.78], ["O", 0.1753, 0.6224, 0.8489], ["Si", 0.7913, 0.6593, 0.6709], ["O", 0.1876, 0.6215, 0.616], ["Al", 0.4221, 0.6961, 0.5503], ["O", 0.8519, 0.2979, 0.738], ["Si", 0.5765, 0.286, 0.9183], ["O", 0.6547, 0.6033, 0.9811], ["O", 0.0693, 0.7885, 0.798], ["O", 0.9879, 0.0152, 0.4756], ["Al", 0.2596, 0.222, 0.8676], ["O", 0.1634, 0.408, 0.7576], ["O", 0.5891, 0.6479, 0.4277], ["O", 0.9051, 0.8455, 0.9814], ["O", 0.8217, 0.2645, 0.4702], ["O", 0.3335, 0.5607, 0.5402], ["O", 0.4476, 0.7191, 0.9557], ["O", 0.1294, 0.4342, 0.553], ["O", 0.6806, 0.006, 0.593], ["O", 0.7391, 0.1255, 0.8], ["O", 0.5255, 0.4136, 0.9266], ["O", 0.7534, 0.9862, 0.9445], ["O", 0.9302, 0.3437, 0.5472], ["Al", 0.7153, 0.9994, 0.8952], ["O", 0.395, 0.1869, 0.5885], ["O", 0.997, 0.9819, 0.6805], ["O", 0.3539, 0.2105, 0.7443], ["Al", 0.826, 0.2346, 0.9185], ["O", 0.6659, 0.6442, 0.6483], ["O", 0.7998, 0.5764, 0.7108], ["Al", 0.8651, 0.9191, 0.7048], ["O", 0.3962, 0.5726, 0.8873], ["O", 0.195, 0.5451, 0.694], ["Al", 0.7065, 0.2117, 0.8436], ["O", 0.9362, 0.8653, 0.534], ["O", 0.4892, 0.8527, 0.8094], ["O", 0.784, 0.9291, 0.7522], ["O", 0.9502, 0.2071, 0.6653], ["O", 0.375, 0.6833, 0.7605], ["Al", 0.4574, 0.1869, 0.5397], ["O", 0.2282, 0.944, 0.4796], ["O", 0.9763, 0.6214, 0.5476], ["O", 0.4218, 0.6278, 0.6642], ["O", 0.3694, 0.9792, 0.9627], ["O", 0.3206, 0.8449, 0.89], ["Al", 0.5548, 0.5898, 0.8617], ["O", 0.7598, 0.3382, 0.8177]]}, "definitions": "The barrier for holes is the channel's valence edge less the insulator's, and that for electrons is the insulator's conduction edge less the channel's. By our own rule, the glass's valence edge passes over one filled level for every 20 anions, which in oxides usually puts it 0.2 to 0.7 eV under the highest, and with nitrogen can put it further. Its conduction edge passes over up to as many empty levels that are spread over fewer than ten atoms.", "run_times": ["r²SCAN and HSE06 on the channel's crystal in our DFT code (8 atoms): 44 s on 16 vCPUs (Intel Xeon).", "melt, quench and vibrations of the glass with PET-MAD, 6 runs (122 atoms): 1,939 to 2,261 s each on 4 vCPUs (AMD EPYC, Intel Xeon).", "r²SCAN relaxation of the glass in our DFT code, 6 runs (122 atoms): 97 to 336 s each on 16 vCPUs (AMD EPYC, Intel Xeon).", "levels of the glass in our DFT code, once with HSE06 and twice with dielectric-dependent PBE0, 6 runs (122 atoms): 254 to 381 s each on 16 vCPUs (Intel Xeon).", "melt and quench of the insulator on the channel with PET-MAD, 10 runs (255 atoms): 656 to 3,814 s each on 16 vCPUs (AMD EPYC, Intel Xeon).", "r²SCAN relaxation of the stack in our DFT code, 10 runs (255 atoms): 214 to 877 s each on 16 vCPUs (AMD EPYC, Intel Xeon)."]}